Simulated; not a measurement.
{"formula": "Mg2Ni7", "space_group": "C2/m", "property": "magnetic ground state among collinear orders", "method": {"name": "r²SCAN", "program": "dft", "known_error": "On metals of V to Ni other than oxides and halides in our tests, it told rightly whether a magnet has a net moment or is an antiferromagnet in 82 of 96, made strong magnets' net moments 14% too large on average, and gave moments to 13 of 22 that have no magnetic order. Its competing phases and elements may have used any of our builds. Put on one zero, their energies agreed within 0.13 meV per atom in nine of ten, but about one magnetic run in fifty ended in another state."}, "notes": ["The moments are spins alone, and a site's is that within a sphere whose radius is about 0.4 of its atom's shortest bond.", "A label such as Ni1 counts that element's sites, in the structure's order.", "Moments that are too large can reverse the polarisation's sign, as they do in iron.", "In our tests r²SCAN made most magnetic metals' net moments too large, a few by over half. A weak moment can be several times too large, and even a large one may not be real."], "caution": "Some of these results are doubtful; see the notes after them.", "structure": {"cell": {"a": 4.626, "b": 8.024, "c": 6.115, "beta": 105.33}, "sites": [["Mg", "4i", 0.4099, 0, 0.7341], ["Ni", "2a", 0, 0, 0], ["Ni", "4e", 0.25, 0.25, 0], ["Ni", "8j", 0.1134, 0.1682, 0.3435]], "relaxed_in": "r²SCAN", "starting_structure": "a calculated one, made by putting other elements into a structure from the Materials Project or the Crystallography Open Database and relaxing it with the learned potential PET-OMat"}, "values": {"magnetic_order": "ferromagnetic", "kind_of_order_is_decided_in_this_method": true, "net_moment_μB_per_formula_unit": 3.15, "magnetisation_T": 0.34, "site_moments_μB": {"Ni1": 0.53, "Ni2": 0.5, "Ni3": 0.52}, "spin_polarisation_at_fermi_level_percent": -56, "list_of_orders": [{"order": "parallel spins", "energy_meV_per_magnetic_atom": 0}, {"order": "spins opposed in none of the Ni2–Ni2 pairs at 2.31 Å, all of the Ni3–Ni3 pairs at 2.39 Å and none of the Ni1–Ni1 pairs at 4.63 Å (0.3 to 0.6 μB on Ni)", "energy_meV_per_magnetic_atom": 15.9}, {"order": "spins opposed in half of the Ni2–Ni2 pairs at 2.31 Å, none of the Ni3–Ni3 pairs at 2.39 Å and 2/3 of the Ni1–Ni1 pairs at 4.63 Å (0.2 to 0.5 μB on Ni)", "energy_meV_per_magnetic_atom": 22}]}, "ground_state": {"method": "r²SCAN", "program": "dft", "energy_above_hull_meV_per_atom": 53}, "notes_on_the_results": {"notes": ["By their coarse meshes of k-points, the list's energies can be several meV off.", "The polarisation is averaged over about 0.1 eV, and is negative since it favours the minority spin.", "This is the lowest state found from 14 collinear starts. The list's distances and energies, per Ni, are from rougher runs with fewer k-points, on the structure relaxed from parallel spins. With the two compared states relaxed and with the full k-points, the best other state lies 16.0 meV per Ni higher. The list leaves out further states, from +29 up."]}}